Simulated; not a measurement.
{"material": "P4₁2₁2 SiO₂(101), distorted by relaxation, on P6₃/mmc Ti(0001)", "what": "A dielectric film's permittivity, and the inverse capacitance of its ideal interface, calculated in r²SCAN+rVV10", "check_against_measurements": "The interface capacitance from this method failed its check against measurements, so it is only an ideal, abrupt interface's and shouldn't be taken for a real device's. On six measured capacitors it did worse than guessing, being about 60 m²/F too low for two of amorphous Al₂O₃, for which sapphire stood in, and from 7 too low to 9 too high for the others. The permittivities were far better than guessing, but also missed the bars that were set beforehand: the static one through a few crystals with soft modes, and the electronic one narrowly.", "cell": {"method": "Both lattices are from r²SCAN+rVV10 in VASP, and the electrode is strained to fit the film. This is the pair's smallest fit, whose faces needn't be those that would grow. The learned potential PET-MAD, with D3's dispersion, relaxed 32 placings and chose the endings and how the two lie. r²SCAN+rVV10 in our DFT code then relaxed the stack to 0.01 eV/Å, within any symmetry that it nearly had, and with the electrode's last 3 Å held where that potential left it. The DFT runs have no spin. It wasn't searched for unstable modes, and nothing tests whether the two would react.", "film": {"bulk_lattice_lengths_A": [4.954, 4.954, 6.855], "atoms": 72, "thickness_between_outer_atoms_A": 23.0, "plane_at_the_interface_before_relaxing": "1 O"}, "electrode": {"bulk_lattice_lengths_A": [2.93, 2.93, 4.638], "atoms": 30, "thickness_between_outer_atoms_A": 9.6, "plane_at_the_interface_before_relaxing": "6 Ti", "strain_in_the_plane": "−2.4% and −3.8%"}, "shortest_distance_across": "2.07 Å, from the electrode's Ti to the film's O"}, "warnings": ["Some of these results are doubtful; see the notes after them."], "definitions": "The permittivity is along the film's normal. For a film of thickness t, 1/C per area is t/(ε ε₀) plus this one interface's inverse capacitance, and a capacitor's other interface adds its own. t counts from where the film would begin if all its atoms had the density of its middle, and each Å by which that plane is moved into the film adds 11.29/ε m²/F. A negative value only means that the film acts thinner than t. The added oxide thickness is the same quantity in Å of SiO₂. The electrode's imperfect screening is included. A small part of that, the Fermi level's rise within its bands, was worked out from its levels outside the program. Here t counts from 0.91 Å above the electrode's highest atom. Our DFT code's own output counts t from the input's dielectric_boundary, midway between the two sides, and lacks that small part, so it prints another value.", "with_relaxed_ions": {"method": "r²SCAN+rVV10, on 5×3 k-points with 0.15 eV of Gaussian smearing. A charged sheet over the film draws in 3×10¹² holes per cm², and the values come from a straight line through the potential's change in the film. The ions relax in its field, at 0 K, with the film free along its normal and in shear but clamped in its plane. Constant forces cancel those that the first relaxation left. Electrons were tried first, with frozen ions, and gave no value.", "program": "Our DFT code (PAW, 500 eV)", "known_error": "The permittivity was a median of 4% from measurements at room temperature, on 39 crystals, but four of the five measured above 30 came out 18 to 110% too high. The inverse capacitance failed its check, and in trials on about 40 stacks a thicker film, a tighter relaxation or an electrode's finer k-mesh moved it by up to 0.8 m²/F, but for one that then fell into another structure.", "warnings": ["Some of these results are doubtful; see the notes after them."], "errors_from_the_lines_bend_and_any_leak_alone": {"permittivity": 0.09, "inverse_capacitance_m2_per_F": 0.7}, "static_permittivity": 4.08, "inverse_interface_capacitance_m2_per_F": -3.4, "added_oxide_thickness_A": -1.2, "notes_on_the_results": {"warnings": ["The gate stack's results may be inaccurate because the permittivity varies by 2.2% near the middle of the film. Use a thicker film of one material."]}}, "with_frozen_ions": {"method": "r²SCAN+rVV10, on 5×3 k-points with 0.15 eV of Gaussian smearing. A charged sheet over the film draws in 3×10¹² holes per cm², and the values come from a straight line through the potential's change in the film. The ions are frozen. Electrons were tried first, with frozen ions, and gave no value.", "program": "Our DFT code (PAW, 500 eV)", "known_error": "The permittivity was 5% too high on average, against 36 measured crystals. This inverse capacitance wasn't compared with measurements. A k-mesh twice as fine moved it by up to 0.3 m²/F on ten electrodes. VASP repeated it within 0.5 on five of the six stacks that had a value in both codes.", "warnings": ["Some of these results are doubtful; see the notes after them."], "errors_from_the_lines_bend_and_any_leak_alone": {"permittivity": 0.02, "inverse_capacitance_m2_per_F": 0.6}, "electronic_permittivity": 2.26, "inverse_interface_capacitance_m2_per_F": -3.5, "added_oxide_thickness_A": -1.2, "notes_on_the_results": {"warnings": ["The gate stack's results may be inaccurate because the permittivity varies by 1.0% near the middle of the film. Use a thicker film of one material."]}}, "bulk_crystal": {"method": "The dielectric response of the film's bulk crystal in r²SCAN+rVV10, along the film's normal, at 0 K and in a fixed cell", "program": "our DFT code", "known_error": "Against measurements, the electronic value was 5% too high on average (41 crystals). The static one was a median of 5% off (43), but up to 60% too high where a mode is soft, and over three times too high in rutile.", "pressure_at_this_lattice_GPa": -0.6, "static_permittivity": 4.01, "electronic_permittivity": 2.25}, "structure": {"about": "As relaxed above. The first 72 atoms are the film's.", "cell_in_the_plane_A": [[4.954, 0.0], [0.0, 8.458]], "symbols": "O Si O O Si O O Si O O Si O O Si O O Si O O Si O O Si O O Si O O Si O O Si O O Si O O Si O O Si O O Si O O Si O O Si O O Si O O Si O O Si O O Si O O Si O O Si O O Si O Ti Ti Ti Ti Ti Ti Ti Ti Ti Ti Ti Ti Ti Ti Ti Ti Ti Ti Ti Ti Ti Ti Ti Ti Ti Ti Ti Ti Ti Ti", "positions_A": "4.50 2.35 39.52; 4.54 3.49 38.49; 4.17 5.09 38.90; 1.06 3.72 37.76; 1.54 8.28 38.57; 5.10 7.60 38.41; 2.65 7.31 39.13; 3.86 6.52 38.31; 3.55 3.20 37.16; 1.96 1.16 37.92; 2.06 2.64 37.14; 3.39 6.54 36.77; 1.62 2.21 35.65; 3.46 6.38 35.17; 2.93 7.76 34.52; 0.01 6.05 34.70; 0.95 2.16 34.21; 4.51 1.35 34.24; 2.02 1.42 33.24; 3.33 0.51 33.53; 2.47 5.19 34.70; 0.61 3.65 33.67; 1.08 5.18 33.86; 3.86 8.36 32.13; 1.28 5.82 32.39; 4.41 0.53 30.75; 4.47 2.13 30.87; 0.94 0.01 30.47; 1.57 5.16 30.94; 5.14 4.61 30.32; 2.67 3.99 31.10; 3.96 3.52 30.24; 3.42 8.55 29.54; 2.20 6.24 29.92; 2.00 7.78 29.47; 3.51 3.34 28.71; 1.43 7.85 27.97; 3.88 3.07 27.16; 3.68 4.41 26.30; 0.45 2.54 27.07; 0.97 7.47 26.49; 4.40 6.92 26.50; 1.92 6.32 25.87; 3.47 5.87 25.70; 2.92 1.92 26.55; 1.04 0.36 25.60; 1.43 1.89 25.95; 3.85 5.84 24.14; 1.35 2.77 24.60; 3.91 6.70 22.77; 3.52 8.23 23.09; 0.45 6.66 22.16; 0.97 2.72 23.04; 4.37 2.28 22.87; 1.90 1.66 22.25; 3.43 1.14 22.23; 2.93 6.04 21.67; 1.20 4.18 22.44; 1.41 5.51 21.57; 3.88 0.83 20.72; 1.05 5.21 20.03; 4.36 0.72 19.20; 4.72 2.12 18.53; 0.69 8.17 19.15; 1.58 4.85 18.55; 0.30 4.39 17.65; 2.82 3.84 18.64; 3.92 3.23 17.52; 3.19 0.04 18.33; 2.05 6.25 17.79; 1.77 7.85 18.00; 1.30 8.45 16.55; 0.50 1.59 6.00; 4.60 0.18 8.22; 0.49 1.58 10.62; 4.60 0.31 13.09; 0.58 1.71 15.42; 0.50 4.41 6.00; 4.60 3.00 8.22; 0.54 4.40 10.62; 4.76 3.02 13.01; 0.40 4.45 15.58; 2.98 3.00 6.00; 2.12 1.59 8.22; 3.00 3.04 10.68; 2.10 1.52 12.96; 3.07 3.02 15.09; 0.50 7.23 6.00; 4.60 5.82 8.22; 0.54 7.25 10.67; 4.52 5.73 12.99; 0.43 7.21 15.13; 2.98 5.82 6.00; 2.12 4.41 8.22; 2.97 5.82 10.63; 2.04 4.55 13.09; 3.01 5.80 15.44; 2.98 0.18 6.00; 2.12 7.23 8.22; 3.02 0.16 10.63; 2.25 7.24 13.11; 2.98 0.27 15.31"}, "notes_on_the_results": {"warnings": ["In the film's middle, bonds have changed by 0.01 Å rms and the spacing by −2.0%. So it is no longer quite the named crystal."]}, "run_times": ["structure search with the learned potential PET-MAD and D3 (102 atoms): 343 s on 16 vCPUs (AMD EPYC).", "r²SCAN+rVV10 relaxation of the stack in our DFT code (102 atoms): 813 s on 16 vCPUs (AMD EPYC).", "r²SCAN+rVV10 gating of the stack with frozen ions in our DFT code, 2 runs (102 atoms): 380 to 476 s each on 16 vCPUs (AMD EPYC).", "r²SCAN+rVV10 gating of the stack with relaxed ions in our DFT code (102 atoms): 1,535 s on 32 vCPUs (AMD EPYC).", "r²SCAN+rVV10 dielectric response of the bulk crystal in our DFT code (12 atoms): 39 s on 16 vCPUs (AMD EPYC)."]}